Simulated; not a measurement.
{"pair": "H–Li", "atomic_numbers": [1, 3], "series": ["Short-range repulsion between H and another atom", "Short-range repulsion between Li and another atom"], "about": "The energy of two neutral atoms as they're pushed together, over that of the separate atoms in the same method. It sets how an ion scatters and slows in plasma etching, sputtering and implantation. Each value is that of the lowest electronic state found with the nuclei at rest. A real collision can be too fast to stay in that state, and can eject electrons, and in a solid the neighbours change the last few eV.", "method": "All-electron calculations in PySCF, spin-unrestricted, with scalar relativity (spin-free X2C), Gaussian nuclei, density fitting and no spin–orbit coupling. The basis is Dyall's uncontracted all-electron triple-zeta one, to which we added even-tempered diffuse functions, and d and f functions in its gaps. It has no counterpoise correction. Of the functionals, r²SCAN is the main one, and only ωB97M-V has a term for dispersion.", "search": "At each distance r²SCAN searched the spins and the numbers of filled σ, π, δ and φ orbitals, in the like double-zeta basis, with real orbitals and the symmetry C2v. It moved one electron at a time, tried the neighbouring distances' configurations and orbitals, and tried opposite spins on the two atoms. The other methods ranked up to twelve of its configurations within 2 eV of its lowest, in that basis. Its own lowest few and each of theirs were then run in the triple-zeta basis, where each method gives its lowest. They all start from r²SCAN's orbitals, so they can miss a state that it puts higher or lacks, as where Hartree–Fock would part the two spins further, or slide into another of the same symmetry. No solution's stability was tested, so one may be a saddle point, and too high. For each free atom, up to eight within 2 eV were run in every method. A d-block atom was also run from every high-spin filling of its s and d orbitals, and of their hybrids. Under about 100 eV, Hartree–Fock then made a like search of its own for the pair, and gives the lower of its two results. MP2 and CCSD(T) weren't run on that search's states.", "correlated_methods": "CCSD(T) is unrestricted MP2 in the triple-zeta basis, plus the difference between CCSD(T) and MP2 in the double-zeta one, without its highest empty orbitals. For the pair it's the lowest over the configurations that are lowest in r²SCAN, ωB97M-V or MP2. A run with an amplitude over 0.6 has broken down, and isn't counted, for the pair or for an atom. CCSD(T) also needs the same Hartree–Fock determinant in both bases. So under 100 eV it isn't given where a jump in the difference between their MP2 correlation energies suggests otherwise, as at about 0.2% of points. MP2 and CCSD(T) correlate all 4 electrons.", "formulas": "ZBL, Kr–C and Molière aren't calculations of this pair. They're the general screened Coulomb formulas that simulators of sputtering and implantation use, with the last two on Firsov's screening length, as in SDTrimSP's manual (Mutzke et al., report IPP 2019-02).", "numerical_checks": "A sample of 89 pairs was searched again, about twice as widely. Atoms with open d shells are the hardest to search, and there is one such atom in 39 of those pairs, and two in 14. Of the sample's 1845 distances, the second search was over 0.05 eV lower at 5 (at worst by 0.08 eV, for Mg–La at 2.2 Å, or 4% of its energy of 2.11 eV), and the first at 4 (at worst by 0.12 eV, for Br–Zr at 2 Å, or 7.1% of its energy of -1.67 eV). At 24 test geometries of 12 pairs, a much finer grid, exact integrals on the same density, and dropping fewer nearly dependent functions each moved r²SCAN's repulsion by at most 0.004 eV, and at most 0.7%.", "lab_check": "This sort of pair hasn't been checked against measurements, which we have only for pairs of noble gases. Pairs of noble gases missed our check against 26 curves of 14 pairs, which were fitted to the scattering of fast beams between 1954 and 1974, and mostly come from one review (Leonas, Sov. Phys. Usp. 15, 266 (1973)). At the middles of those curves, from 0.4 to 78 eV, r²SCAN's closest approach is off by a mean 5.4% (the mark was 5%, the signed mean is +3.7% and the worst 13%), CCSD(T)'s by 5.4% and the ZBL formula's by 9.7%. In its changes between pairs, of a mean 0.61 Å, r²SCAN is off by 21% (the mark was a third), with the right sign in 219 of the 222 over 0.1 Å.", "doubts": ["Some of these results are doubtful; see the notes after them."], "free_atoms_in_r²SCAN": {"H": {"spin": 1, "highest_filled_level_eV": -8.03}, "Li": {"spin": 1, "highest_filled_level_eV": -3.26}}, "energies_eV": [{"distance_Å": 0.05, "r²SCAN": 691.8, "LDA": 692.8, "PBE0": 691.8, "ωB97M-V": 691.1, "Hartree–Fock": 692.5, "MP2": 691.7, "CCSD(T)": 691.2, "ZBL": 664.5, "Kr–C": 708.3, "Molière": 678.7}, {"distance_Å": 0.07, "r²SCAN": 451.5, "LDA": 452.4, "PBE0": 451.5, "ωB97M-V": 450.8, "Hartree–Fock": 452.2, "MP2": 451.4, "CCSD(T)": 450.8, "ZBL": 432.5, "Kr–C": 469.6, "Molière": 447.7}, {"distance_Å": 0.1, "r²SCAN": 277.1, "LDA": 277.7, "PBE0": 277.0, "ωB97M-V": 276.4, "Hartree–Fock": 277.7, "MP2": 277.1, "CCSD(T)": 276.4, "ZBL": 266.0, "Kr–C": 295.5, "Molière": 281.0}, {"distance_Å": 0.125, "r²SCAN": 199.6, "LDA": 200.1, "PBE0": 199.6, "ωB97M-V": 199.0, "Hartree–Fock": 200.2, "MP2": 199.7, "CCSD(T)": 198.9, "ZBL": 192.4, "Kr–C": 217.2, "Molière": 206.6}, {"distance_Å": 0.15, "r²SCAN": 150.7, "LDA": 151.1, "PBE0": 150.7, "ωB97M-V": 150.1, "Hartree–Fock": 151.2, "MP2": 150.8, "CCSD(T)": 150.0, "ZBL": 145.7, "Kr–C": 166.9, "Molière": 159.0}, {"distance_Å": 0.2, "r²SCAN": 94.61, "LDA": 94.79, "PBE0": 94.66, "ωB97M-V": 94.16, "Hartree–Fock": 95.12, "MP2": 94.73, "CCSD(T)": 94.01, "ZBL": 91.44, "Kr–C": 107.5, "Molière": 102.7}, {"distance_Å": 0.25, "r²SCAN": 65.06, "LDA": 65.12, "PBE0": 65.15, "ωB97M-V": 64.81, "Hartree–Fock": 65.58, "MP2": 65.25, "CCSD(T)": 64.61, "ZBL": 61.94, "Kr–C": 74.67, "Molière": 71.45}, {"distance_Å": 0.3, "r²SCAN": 47.7, "LDA": 47.64, "PBE0": 47.81, "ωB97M-V": 47.64, "Hartree–Fock": 48.27, "MP2": 47.95, "CCSD(T)": 47.44, "ZBL": 44.09, "Kr–C": 54.55, "Molière": 52.27}, {"distance_Å": 0.35, "r²SCAN": 36.58, "LDA": 36.4, "PBE0": 36.71, "ωB97M-V": 36.59, "Hartree–Fock": 37.23, "MP2": 36.9, "CCSD(T)": 36.49, "ZBL": 32.51, "Kr–C": 41.3, "Molière": 39.65}, {"distance_Å": 0.4, "r²SCAN": 28.9, "LDA": 28.58, "PBE0": 29.03, "ωB97M-V": 28.83, "Hartree–Fock": 29.61, "MP2": 29.3, "CCSD(T)": 28.88, "ZBL": 24.61, "Kr–C": 32.13, "Molière": 30.93}, {"distance_Å": 0.45, "r²SCAN": 23.19, "LDA": 22.72, "PBE0": 23.29, "Hartree–Fock": 24.06, "MP2": 23.68, "CCSD(T)": 23.14, "ZBL": 19.03, "Kr–C": 25.52, "Molière": 24.68}, {"distance_Å": 0.5, "r²SCAN": 18.61, "LDA": 18.07, "PBE0": 18.68, "ωB97M-V": 18.33, "Hartree–Fock": 19.72, "MP2": 18.89, "CCSD(T)": 18.51, "ZBL": 14.96, "Kr–C": 20.62, "Molière": 20.06}, {"distance_Å": 0.6, "r²SCAN": 11.8, "LDA": 11.3, "PBE0": 11.86, "ωB97M-V": 11.53, "Hartree–Fock": 13.08, "MP2": 12.04, "CCSD(T)": 11.71, "ZBL": 9.645, "Kr–C": 13.99, "Molière": 13.86}, {"distance_Å": 0.7, "r²SCAN": 7.161, "LDA": 6.728, "PBE0": 7.227, "ωB97M-V": 6.889, "Hartree–Fock": 8.367, "MP2": 7.353, "CCSD(T)": 7.049, "ZBL": 6.493, "Kr–C": 9.864, "Molière": 10.02}, {"distance_Å": 0.8, "r²SCAN": 3.945, "LDA": 3.572, "PBE0": 4.018, "ωB97M-V": 3.681, "Hartree–Fock": 5.078, "MP2": 4.099, "CCSD(T)": 3.812, "ZBL": 4.522, "Kr–C": 7.163, "Molière": 7.486}, {"distance_Å": 0.9, "r²SCAN": 1.714, "LDA": 1.389, "PBE0": 1.795, "ωB97M-V": 1.462, "Hartree–Fock": 2.787, "MP2": 1.846, "CCSD(T)": 1.571, "ZBL": 3.237, "Kr–C": 5.322, "Molière": 5.739}, {"distance_Å": 1.0, "r²SCAN": 0.179, "LDA": -0.111, "PBE0": 0.268, "ωB97M-V": -0.06, "Hartree–Fock": 1.206, "MP2": 0.299, "CCSD(T)": 0.033, "ZBL": 2.369, "Kr–C": 4.029, "Molière": 4.485}, {"distance_Å": 1.1, "r²SCAN": -0.861, "LDA": -1.127, "PBE0": -0.766, "ωB97M-V": -1.087, "Hartree–Fock": 0.131, "MP2": -0.745, "CCSD(T)": -1.004, "ZBL": 1.766, "Kr–C": 3.098, "Molière": 3.558}, {"distance_Å": 1.2, "r²SCAN": -1.548, "LDA": -1.798, "PBE0": -1.447, "ωB97M-V": -1.762, "Hartree–Fock": -0.583, "MP2": -1.433, "CCSD(T)": -1.687, "ZBL": 1.337, "Kr–C": 2.414, "Molière": 2.855}], "closest_approach": {"about": "The turning point of a head-on collision with that energy in the centre-of-mass frame, by interpolating each method's energies.", "values": [{"energy_eV": 1, "distance_Å": {"r²SCAN": 0.942, "LDA": 0.923, "PBE0": 0.947, "ωB97M-V": 0.927, "Hartree–Fock": 1.016, "MP2": 0.95, "CCSD(T)": 0.933, "ZBL": 1.309, "Kr–C": 1.595, "Molière": 1.733}, "formulas'_errors_in_%_of_r²SCAN's_distance": {"ZBL": 39.0, "Kr–C": 69.3, "Molière": 84.0}, "of_the_methods_but_Hartree–Fock": {"spread_in_%_of_r²SCAN's_distance": 2.9, "against_ZBL": "all stop the atoms closer together"}}, {"energy_eV": 3, "distance_Å": {"r²SCAN": 0.838, "LDA": 0.823, "PBE0": 0.841, "ωB97M-V": 0.827, "Hartree–Fock": 0.889, "MP2": 0.844, "CCSD(T)": 0.832, "ZBL": 0.924, "Kr–C": 1.113, "Molière": 1.177}, "formulas'_errors_in_%_of_r²SCAN's_distance": {"ZBL": 10.2, "Kr–C": 32.8, "Molière": 40.5}, "of_the_methods_but_Hartree–Fock": {"spread_in_%_of_r²SCAN's_distance": 2.5, "against_ZBL": "all stop the atoms closer together"}}, {"energy_eV": 10, "distance_Å": {"r²SCAN": 0.635, "LDA": 0.625, "PBE0": 0.636, "ωB97M-V": 0.629, "Hartree–Fock": 0.661, "MP2": 0.639, "CCSD(T)": 0.633, "ZBL": 0.591, "Kr–C": 0.696, "Molière": 0.701}, "formulas'_errors_in_%_of_r²SCAN's_distance": {"ZBL": -6.8, "Kr–C": 9.7, "Molière": 10.4}, "of_the_methods_but_Hartree–Fock": {"spread_in_%_of_r²SCAN's_distance": 2.3, "against_ZBL": "all stop the atoms farther apart"}}, {"energy_eV": 30, "distance_Å": {"r²SCAN": 0.3918, "LDA": 0.3897, "PBE0": 0.3928, "ωB97M-V": 0.3911, "Hartree–Fock": 0.397, "MP2": 0.3947, "CCSD(T)": 0.3917, "ZBL": 0.364, "Kr–C": 0.4145, "Molière": 0.4065}, "formulas'_errors_in_%_of_r²SCAN's_distance": {"ZBL": -7.1, "Kr–C": 5.8, "Molière": 3.8}, "of_the_methods_but_Hartree–Fock": {"spread_in_%_of_r²SCAN's_distance": 1.3, "against_ZBL": "all stop the atoms farther apart"}}, {"energy_eV": 100, "distance_Å": {"r²SCAN": 0.1934, "LDA": 0.1936, "PBE0": 0.1934, "ωB97M-V": 0.1928, "Hartree–Fock": 0.194, "MP2": 0.1935, "CCSD(T)": 0.1926, "ZBL": 0.1896, "Kr–C": 0.2093, "Molière": 0.2033}, "formulas'_errors_in_%_of_r²SCAN's_distance": {"ZBL": -2.0, "Kr–C": 8.2, "Molière": 5.2}, "of_the_methods_but_Hartree–Fock": {"spread_in_%_of_r²SCAN's_distance": 0.5, "against_ZBL": "all stop the atoms farther apart"}}, {"energy_eV": 300, "distance_Å": {"r²SCAN": 0.0945, "LDA": 0.0947, "PBE0": 0.0945, "ωB97M-V": 0.0944, "Hartree–Fock": 0.0947, "MP2": 0.0945, "CCSD(T)": 0.0944, "ZBL": 0.0918, "Kr–C": 0.0989, "Molière": 0.0952}, "formulas'_errors_in_%_of_r²SCAN's_distance": {"ZBL": -2.9, "Kr–C": 4.6, "Molière": 0.7}, "of_the_methods_but_Hartree–Fock": {"spread_in_%_of_r²SCAN's_distance": 0.3, "against_ZBL": "all stop the atoms farther apart"}}]}, "momentum_transfer_cross_section": {"about": "The classical scattering integral of 1 − cos θ over the impact area, at that energy in the centre-of-mass frame, by our own quadrature. A calculated curve counts only where it's positive, so the pair's attraction is left out. The nuclear stopping is the energy that the moving atom loses to one at rest, integrated over the impact area, and so is that area times half its loss in a head-on collision. It's for the elements' mean masses, and leaves out electronic stopping.", "values": [{"energy_eV": 100, "area_Å²": {"r²SCAN": 0.214, "LDA": 0.213, "PBE0": 0.214, "ωB97M-V": 0.213, "Hartree–Fock": 0.218, "MP2": 0.216, "CCSD(T)": 0.213, "ZBL": 0.192, "Kr–C": 0.242, "Molière": 0.232}, "formulas'_errors_in_%_of_r²SCAN's_area": {"ZBL": -10.2, "Kr–C": 13.3, "Molière": 8.3}, "nuclear_stopping": {"H on Li": {"energy_in_the_laboratory_eV": 115, "eV_Å²": {"r²SCAN": 5.43, "ZBL": 4.87}}, "Li on H": {"energy_in_the_laboratory_eV": 788, "eV_Å²": {"r²SCAN": 37.4, "ZBL": 33.5}}}}, {"energy_eV": 300, "area_Å²": {"r²SCAN": 0.057, "LDA": 0.057, "PBE0": 0.057, "ωB97M-V": 0.0568, "Hartree–Fock": 0.0574, "MP2": 0.0571, "CCSD(T)": 0.0567, "ZBL": 0.0532, "Kr–C": 0.0641, "Molière": 0.0603}, "formulas'_errors_in_%_of_r²SCAN's_area": {"ZBL": -6.7, "Kr–C": 12.6, "Molière": 5.8}, "nuclear_stopping": {"H on Li": {"energy_in_the_laboratory_eV": 344, "eV_Å²": {"r²SCAN": 4.34, "ZBL": 4.05}}, "Li on H": {"energy_in_the_laboratory_eV": 2365, "eV_Å²": {"r²SCAN": 29.8, "ZBL": 27.9}}}}]}, "electronic_states": {"about": "In r²SCAN. The screening is the energy as a share of the bare nuclei's repulsion. The spin is the excess of electrons with one spin over those with the other, or 2S. Where S² is well over S(S + 1), the determinant mixes several spin states, and its spin needn't be the true ground state's. Other methods' spins are given where their lowest configuration's differs. A dipole is positive if the second atom's end is. The next configuration's energy is over the lowest's, and is given only where one that was run lies within 1 eV. It has to differ in its numbers of σ, π, δ or φ electrons, or of doubly filled orbitals.", "values": [{"distance_Å": 0.05, "screening": 0.801, "electrons": "4 σ", "spin": 0, "S²": 0.0, "highest_filled_level_eV": -5.69, "dipole_D": 0.01, "starts_tried": 7}, {"distance_Å": 0.07, "screening": 0.732, "electrons": "4 σ", "spin": 0, "S²": 0.03, "highest_filled_level_eV": -5.65, "dipole_D": 0.03, "starts_tried": 8}, {"distance_Å": 0.1, "screening": 0.641, "electrons": "4 σ", "spin": 0, "S²": 0.17, "highest_filled_level_eV": -5.6, "dipole_D": 0.06, "starts_tried": 8}, {"distance_Å": 0.125, "screening": 0.578, "electrons": "4 σ", "spin": 0, "S²": 0.24, "highest_filled_level_eV": -5.55, "dipole_D": 0.11, "starts_tried": 8}, {"distance_Å": 0.15, "screening": 0.523, "electrons": "4 σ", "spin": 0, "S²": 0.33, "highest_filled_level_eV": -5.48, "dipole_D": 0.15, "starts_tried": 8}, {"distance_Å": 0.2, "screening": 0.438, "electrons": "4 σ", "spin": 0, "S²": 0.49, "highest_filled_level_eV": -5.31, "dipole_D": 0.23, "next_configuration_eV": 0.83, "starts_tried": 8}, {"distance_Å": 0.25, "screening": 0.377, "electrons": "4 σ", "spin": 0, "S²": 0.64, "highest_filled_level_eV": -5.08, "dipole_D": 0.27, "next_configuration_eV": 0.49, "starts_tried": 8}, {"distance_Å": 0.3, "screening": 0.331, "electrons": "4 σ", "spin": 0, "S²": 0.75, "highest_filled_level_eV": -4.8, "dipole_D": 0.25, "starts_tried": 9}, {"distance_Å": 0.35, "screening": 0.296, "electrons": "4 σ", "spin": 0, "S²": 0.8, "highest_filled_level_eV": -4.53, "dipole_D": 0.27, "starts_tried": 9}, {"distance_Å": 0.4, "screening": 0.268, "electrons": "4 σ", "spin": 0, "S²": 0.75, "highest_filled_level_eV": -4.33, "dipole_D": 0.78, "spin_in_other_methods": {"Hartree–Fock": 2}, "starts_tried": 9}, {"distance_Å": 0.45, "screening": 0.242, "electrons": "4 σ", "spin": 0, "S²": 0.48, "highest_filled_level_eV": -4.1, "dipole_D": 2.75, "next_configuration_eV": 0.29, "starts_tried": 8}, {"distance_Å": 0.5, "screening": 0.215, "electrons": "4 σ", "spin": 0, "S²": 0.0, "highest_filled_level_eV": -3.77, "dipole_D": 5.15, "next_configuration_eV": 0.68, "starts_tried": 8}, {"distance_Å": 0.6, "screening": 0.164, "electrons": "4 σ", "spin": 0, "S²": 0.0, "highest_filled_level_eV": -3.9, "dipole_D": 5.05, "starts_tried": 6}, {"distance_Å": 0.7, "screening": 0.116, "electrons": "4 σ", "spin": 0, "S²": 0.0, "highest_filled_level_eV": -4.13, "dipole_D": 4.91, "starts_tried": 6}, {"distance_Å": 0.8, "screening": 0.0731, "electrons": "4 σ", "spin": 0, "S²": 0.0, "highest_filled_level_eV": -4.34, "dipole_D": 4.84, "starts_tried": 6}, {"distance_Å": 0.9, "screening": 0.0357, "electrons": "4 σ", "spin": 0, "S²": 0.0, "highest_filled_level_eV": -4.5, "dipole_D": 4.85, "starts_tried": 5}, {"distance_Å": 1.0, "screening": 0.00415, "electrons": "4 σ", "spin": 0, "S²": 0.0, "highest_filled_level_eV": -4.59, "dipole_D": 4.91, "starts_tried": 5}, {"distance_Å": 1.1, "screening": -0.0219, "electrons": "4 σ", "spin": 0, "S²": 0.0, "highest_filled_level_eV": -4.64, "dipole_D": 5.01, "starts_tried": 5}, {"distance_Å": 1.2, "screening": -0.043, "electrons": "4 σ", "spin": 0, "S²": 0.0, "highest_filled_level_eV": -4.66, "dipole_D": 5.14, "starts_tried": 5}]}, "convergence_with_the_basis": [{"distance_Å": 0.05, "r²SCAN_eV": {"double_zeta": 691.9, "triple_zeta": 691.8, "quadruple_zeta": 691.8}, "triple_over_quadruple_in_%": 0.0}, {"distance_Å": 0.1, "r²SCAN_eV": {"double_zeta": 277.1, "triple_zeta": 277.1, "quadruple_zeta": 277.0}, "triple_over_quadruple_in_%": 0.0}, {"distance_Å": 0.4, "r²SCAN_eV": {"double_zeta": 28.97, "triple_zeta": 28.9, "quadruple_zeta": 28.89}, "triple_over_quadruple_in_%": 0.0}, {"distance_Å": 0.8, "r²SCAN_eV": {"double_zeta": 3.971, "triple_zeta": 3.945, "quadruple_zeta": 3.942}, "triple_over_quadruple_in_%": 0.1}], "against_VASP": {"about": "How close VASP's PAW files can come. These are other runs than those above: r²SCAN without spin and with Fermi smearing of 0.3 eV, for the pair and its atoms, so that both codes treat spin and occupations alike. The values are free energies. VASP had its PBE-made files, a cubic box of 11 Å and the stated cutoff. Its error is against PySCF with all electrons, and includes those of its frozen cores, its overlapping spheres, its cutoff and its box, and that of PySCF's basis. The box's reached 3.5% in tests with Cs, at 3 eV. VASP's error is given as a percentage only where the all-electron repulsion is over 3 eV. A null is a run that didn't converge or finish, as VASP's may not where its spheres overlap far.", "values": [{"distance_Å": 0.2, "all_electrons_eV": 93.92, "VASP_eV": {"H and Li at 400 eV": 62.51, "H and Li_sv at 500 eV": 83.17, "H_h_GW and Li_AE_GW at 900 eV": 123.7}, "error_in_%": {"H and Li at 400 eV": -33.4, "H and Li_sv at 500 eV": -11.5, "H_h_GW and Li_AE_GW at 900 eV": 31.7}}, {"distance_Å": 0.25, "all_electrons_eV": 64.5, "VASP_eV": {"H and Li at 400 eV": 47.62, "H and Li_sv at 500 eV": 48.08, "H_h_GW and Li_AE_GW at 900 eV": 84.36}, "error_in_%": {"H and Li at 400 eV": -26.2, "H and Li_sv at 500 eV": -25.5, "H_h_GW and Li_AE_GW at 900 eV": 30.8}}, {"distance_Å": 0.3, "all_electrons_eV": 47.22, "VASP_eV": {"H and Li at 400 eV": 37.48, "H and Li_sv at 500 eV": 29.18, "H_h_GW and Li_AE_GW at 900 eV": 59.82}, "error_in_%": {"H and Li at 400 eV": -20.6, "H and Li_sv at 500 eV": -38.2, "H_h_GW and Li_AE_GW at 900 eV": 26.7}}, {"distance_Å": 0.35, "all_electrons_eV": 36.07, "VASP_eV": {"H and Li at 400 eV": 30.05, "H and Li_sv at 500 eV": 20.29, "H_h_GW and Li_AE_GW at 900 eV": 43.64}, "error_in_%": {"H and Li at 400 eV": -16.7, "H and Li_sv at 500 eV": -43.7, "H_h_GW and Li_AE_GW at 900 eV": 21.0}}, {"distance_Å": 0.4, "all_electrons_eV": 28.23, "VASP_eV": {"H and Li at 400 eV": 24.31, "H and Li_sv at 500 eV": 16.03, "H_h_GW and Li_AE_GW at 900 eV": 32.55}, "error_in_%": {"H and Li at 400 eV": -13.9, "H and Li_sv at 500 eV": -43.2, "H_h_GW and Li_AE_GW at 900 eV": 15.3}}, {"distance_Å": 0.45, "all_electrons_eV": 22.35, "VASP_eV": {"H and Li at 400 eV": 19.72, "H and Li_sv at 500 eV": 13.81, "H_h_GW and Li_AE_GW at 900 eV": 24.68}, "error_in_%": {"H and Li at 400 eV": -11.8, "H and Li_sv at 500 eV": -38.2, "H_h_GW and Li_AE_GW at 900 eV": 10.4}}, {"distance_Å": 0.5, "all_electrons_eV": 17.73, "VASP_eV": {"H and Li at 400 eV": 15.95, "H and Li_sv at 500 eV": 12.3, "H_h_GW and Li_AE_GW at 900 eV": 18.93}, "error_in_%": {"H and Li at 400 eV": -10.0, "H and Li_sv at 500 eV": -30.6, "H_h_GW and Li_AE_GW at 900 eV": 6.8}}, {"distance_Å": 0.6, "all_electrons_eV": 10.95, "VASP_eV": {"H and Li at 400 eV": 10.16, "H and Li_sv at 500 eV": 9.562, "H_h_GW and Li_AE_GW at 900 eV": 11.22}, "error_in_%": {"H and Li at 400 eV": -7.2, "H and Li_sv at 500 eV": -12.7, "H_h_GW and Li_AE_GW at 900 eV": 2.5}}, {"distance_Å": 0.7, "all_electrons_eV": 6.317, "VASP_eV": {"H and Li at 400 eV": 6.024, "H and Li_sv at 500 eV": 6.411, "H_h_GW and Li_AE_GW at 900 eV": 6.367}, "error_in_%": {"H and Li at 400 eV": -4.6, "H and Li_sv at 500 eV": 1.5, "H_h_GW and Li_AE_GW at 900 eV": 0.8}}, {"distance_Å": 0.8, "all_electrons_eV": 3.103, "VASP_eV": {"H and Li at 400 eV": 3.042, "H and Li_sv at 500 eV": 3.401, "H_h_GW and Li_AE_GW at 900 eV": 3.12}, "error_in_%": {"H and Li at 400 eV": -2.0, "H and Li_sv at 500 eV": 9.6, "H_h_GW and Li_AE_GW at 900 eV": 0.5}}, {"distance_Å": 0.9, "all_electrons_eV": 0.873, "VASP_eV": {"H and Li at 400 eV": 0.907, "H and Li_sv at 500 eV": 1.134, "H_h_GW and Li_AE_GW at 900 eV": 0.89}}]}, "notes_on_the_results": {"doubts": ["ωB97M-V isn't given at 0.45 Å, where it probably missed its lowest state.", "At 0.25, 0.3, 0.35, 0.4, 0.45 Å a coupled-cluster amplitude is over 0.25, so one determinant describes the pair poorly, and MP2 and CCSD(T) are less sure there."]}, "run_times": ["a free atom's levels in PySCF, in r²SCAN and then Hartree–Fock, to choose its frozen core, 2 runs (1 atoms): 2 to 3 s each on 16 vCPUs (AMD EPYC).", "all-electron runs of a free atom in PySCF: a search of its configurations in r²SCAN, and then LDA, PBE0, ωB97M-V, Hartree–Fock, MP2 and CCSD(T), 2 runs (1 atoms): 7 to 9 s each on 16 vCPUs (AMD EPYC).", "all-electron runs of the pair at each distance in PySCF: a search of its configurations in r²SCAN, and then LDA, PBE0, ωB97M-V, Hartree–Fock, MP2 and CCSD(T) (2 atoms): 168 s on 16 vCPUs (AMD EPYC).", "a search of the pair's configurations, in all-electron Hartree–Fock in PySCF (2 atoms): 8 s on 16 vCPUs (AMD EPYC).", "all-electron r²SCAN single points without spin in PySCF, of the pair and its atoms (2 atoms): 10 s on 16 vCPUs (AMD EPYC)."]}